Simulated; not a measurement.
{"series": "AlN with 4 X on cation sites and 4 Si on cation sites, in a cell of 48 formula units, as a film at -1% strain", "what_changes": "the element X", "about": "These values are gathered from the members' own records, and the series may have further members that aren't given here. A pair of members is compared in the methods that have both. The methods disagree on it if two put it in opposite orders, each by more than any stated margin, and it's otherwise too close to tell if one is within that margin. Signs are counted likewise. A percentage is null where the mean size is within the margin. Agreement between methods doesn't show that they're right.", "quantities": [{"quantity": "the wurtzite phase's gap, in eV", "methods_and_checks": ["DFT, from structures that the learned potential PET-MAD proposed. Each semilocal functional has its own relaxations, and any other method is a single point on those of r²SCAN+rVV10. A film is a bulk cell, strained from its own composition's stress-free wurtzite phase. The gap counts a defect's level. The nearest checks against measurements follow. The HSE06 gap, against AlScN, AlBN, AlYN and ZnMgO films: 12% off on 13 values (mark 10%); the changes are 39% off; 7 of 8 go the right way. This missed our marks."], "members": [{"member": "Mg", "r²SCAN+rVV10": 4.32, "r²SCAN": 4.33, "PBEsol": 3.6, "LDA": 3.85, "HSE06": 5.11}, {"member": "Ca", "r²SCAN+rVV10": 3.68, "r²SCAN": 3.68, "PBEsol": 3.03, "LDA": 3.26, "HSE06": 4.47}, {"member": "Zn", "r²SCAN+rVV10": 3.96, "r²SCAN": 3.97, "PBEsol": 3.29, "LDA": 3.54, "HSE06": 4.81}], "agreement": {"margin": 0.03, "all methods": {"on_each_member's_sign": {"agree": 3, "disagree": 0}, "on_each_pair's_order": {"agree": 3, "disagree": 0}}, "r²SCAN against r²SCAN+rVV10": {"on_each_member's_sign": {"agree": 3, "disagree": 0}, "on_each_pair's_order": {"agree": 3, "disagree": 0}, "mean_difference": 0.00667, "mean_absolute_difference_as_percent_of_the_mean_size": 0.2, "mean_absolute_difference_in_changes_between_members_as_percent_of_their_mean_size": 1.6}, "PBEsol against r²SCAN+rVV10": {"on_each_member's_sign": {"agree": 3, "disagree": 0}, "on_each_pair's_order": {"agree": 3, "disagree": 0}, "mean_difference": -0.68, "mean_absolute_difference_as_percent_of_the_mean_size": 17.1, "mean_absolute_difference_in_changes_between_members_as_percent_of_their_mean_size": 10.9}, "LDA against r²SCAN+rVV10": {"on_each_member's_sign": {"agree": 3, "disagree": 0}, "on_each_pair's_order": {"agree": 3, "disagree": 0}, "mean_difference": -0.437, "mean_absolute_difference_as_percent_of_the_mean_size": 11.0, "mean_absolute_difference_in_changes_between_members_as_percent_of_their_mean_size": 7.8}, "HSE06 against r²SCAN+rVV10": {"on_each_member's_sign": {"agree": 3, "disagree": 0}, "on_each_pair's_order": {"agree": 3, "disagree": 0}, "mean_difference": 0.81, "mean_absolute_difference_as_percent_of_the_mean_size": 20.3, "mean_absolute_difference_in_changes_between_members_as_percent_of_their_mean_size": 9.4}}}, {"quantity": "the barrier to uniform reversal by the layered hexagonal structure, in meV per formula unit", "methods_and_checks": ["DFT, from structures that the learned potential PET-MAD proposed. Each semilocal functional has its own relaxations, and any other method is a single point on those of r²SCAN+rVV10. A film is a bulk cell, strained from its own composition's stress-free wurtzite phase. A barrier is its top over the starting state, so it leaves out the larger climb from any lower structure on the way. Barriers have no measured values. The nearest checks against measurements follow, for r²SCAN+rVV10. The steepest slope of a uniform reversal's energy against its polarisation, in stress-free cells, against alloy films' coercive fields: 4.0 times as large on 9 values (mark 50%). This missed our marks. In clamped AlScN it's 6 times. Films switch by nuclei and moving walls. That slope's relative changes, against those of coercive fields: the changes are 39% off; 12 of 14 go the right way. This met our marks."], "members": [{"member": "Mg", "r²SCAN+rVV10": 498.9, "r²SCAN": 503.0, "PBEsol": 459.3, "LDA": 468.1, "HSE06": 495.2}, {"member": "Ca", "r²SCAN+rVV10": 547.1, "r²SCAN": 549.8, "PBEsol": 498.3, "LDA": 508.9, "HSE06": 543.0}, {"member": "Zn", "r²SCAN+rVV10": 532.0, "r²SCAN": 534.1, "PBEsol": 490.4, "LDA": 503.3, "HSE06": 529.9}], "agreement": {"margin": 2.0, "all methods": {"on_each_member's_sign": {"agree": 3, "disagree": 0}, "on_each_pair's_order": {"agree": 3, "disagree": 0}}, "r²SCAN against r²SCAN+rVV10": {"on_each_member's_sign": {"agree": 3, "disagree": 0}, "on_each_pair's_order": {"agree": 3, "disagree": 0}, "mean_difference": 2.97, "mean_absolute_difference_as_percent_of_the_mean_size": 0.6, "mean_absolute_difference_in_changes_between_members_as_percent_of_their_mean_size": 4.1}, "PBEsol against r²SCAN+rVV10": {"on_each_member's_sign": {"agree": 3, "disagree": 0}, "on_each_pair's_order": {"agree": 3, "disagree": 0}, "mean_difference": -43.3, "mean_absolute_difference_as_percent_of_the_mean_size": 8.2, "mean_absolute_difference_in_changes_between_members_as_percent_of_their_mean_size": 19.1}, "LDA against r²SCAN+rVV10": {"on_each_member's_sign": {"agree": 3, "disagree": 0}, "on_each_pair's_order": {"agree": 3, "disagree": 0}, "mean_difference": -32.6, "mean_absolute_difference_as_percent_of_the_mean_size": 6.2, "mean_absolute_difference_in_changes_between_members_as_percent_of_their_mean_size": 19.7}, "HSE06 against r²SCAN+rVV10": {"on_each_member's_sign": {"agree": 3, "disagree": 0}, "on_each_pair's_order": {"agree": 3, "disagree": 0}, "mean_difference": -3.3, "mean_absolute_difference_as_percent_of_the_mean_size": 0.6, "mean_absolute_difference_in_changes_between_members_as_percent_of_their_mean_size": 4.1}}}, {"quantity": "the barrier on the lowest free path found, in meV per formula unit", "methods_and_checks": ["DFT, from structures that the learned potential PET-MAD proposed. Each semilocal functional has its own relaxations, and any other method is a single point on those of r²SCAN+rVV10. A film is a bulk cell, strained from its own composition's stress-free wurtzite phase. A barrier is its top over the starting state, so it leaves out the larger climb from any lower structure on the way. On a free path the rows of atoms needn't reverse in step, so its barrier depends on the cell's size. The main method is r²SCAN+rVV10. The other methods have only the saddle that is highest in the main one. Barriers have no measured values. The nearest checks against measurements follow, for r²SCAN+rVV10. The steepest slope of a uniform reversal's energy against its polarisation, in stress-free cells, against alloy films' coercive fields: 4.0 times as large on 9 values (mark 50%). This missed our marks. In clamped AlScN it's 6 times. Films switch by nuclei and moving walls. That slope's relative changes, against those of coercive fields: the changes are 39% off; 12 of 14 go the right way. This met our marks."], "members": [{"member": "Mg", "r²SCAN+rVV10": 86.7, "r²SCAN": 82.9, "PBEsol": 84.9, "LDA": 88.4, "HSE06": 83.5}, {"member": "Ca", "r²SCAN+rVV10": 83.4, "r²SCAN": 80.1, "PBEsol": 79.5, "LDA": 82.6, "HSE06": 79.6}, {"member": "Zn", "r²SCAN+rVV10": 94.2, "r²SCAN": 90.1, "PBEsol": 91.1, "LDA": 95.2, "HSE06": 90.4}], "agreement": {"margin": 2.0, "all methods": {"on_each_member's_sign": {"agree": 3, "disagree": 0}, "on_each_pair's_order": {"agree": 3, "disagree": 0}}, "r²SCAN against r²SCAN+rVV10": {"on_each_member's_sign": {"agree": 3, "disagree": 0}, "on_each_pair's_order": {"agree": 3, "disagree": 0}, "mean_difference": -3.73, "mean_absolute_difference_as_percent_of_the_mean_size": 4.2, "mean_absolute_difference_in_changes_between_members_as_percent_of_their_mean_size": 7.4}, "PBEsol against r²SCAN+rVV10": {"on_each_member's_sign": {"agree": 3, "disagree": 0}, "on_each_pair's_order": {"agree": 3, "disagree": 0}, "mean_difference": -2.93, "mean_absolute_difference_as_percent_of_the_mean_size": 3.3, "mean_absolute_difference_in_changes_between_members_as_percent_of_their_mean_size": 19.4}, "LDA against r²SCAN+rVV10": {"on_each_member's_sign": {"agree": 3, "disagree": 0}, "on_each_pair's_order": {"agree": 3, "disagree": 0}, "mean_difference": 0.633, "mean_absolute_difference_as_percent_of_the_mean_size": 1.3, "mean_absolute_difference_in_changes_between_members_as_percent_of_their_mean_size": 23.1}, "HSE06 against r²SCAN+rVV10": {"on_each_member's_sign": {"agree": 3, "disagree": 0}, "on_each_pair's_order": {"agree": 3, "disagree": 0}, "mean_difference": -3.6, "mean_absolute_difference_as_percent_of_the_mean_size": 4.1, "mean_absolute_difference_in_changes_between_members_as_percent_of_their_mean_size": 5.6}}}, {"quantity": "the polarisation that reverses by the layered hexagonal structure, in μC/cm²", "methods_and_checks": ["DFT, from structures that the learned potential PET-MAD proposed. Each semilocal functional has its own relaxations, and any other method is a single point on those of r²SCAN+rVV10. A film is a bulk cell, strained from its own composition's stress-free wurtzite phase. The nearest checks against measurements follow, for r²SCAN+rVV10. The polarisation, against the remanent one of AlScN, AlBN, AlYN, AlGdN, GaScN and ZnMgO films: 7% off on 15 values (mark 10%); the changes are 37% off; 6 of 6 go the right way. This met our marks."], "members": [{"member": "Mg", "r²SCAN+rVV10": 140.0, "r²SCAN": 139.7, "PBEsol": 139.0, "LDA": 141.3}, {"member": "Ca", "r²SCAN+rVV10": 137.5, "r²SCAN": 137.1, "PBEsol": 136.5, "LDA": 138.8}, {"member": "Zn", "r²SCAN+rVV10": 141.2, "r²SCAN": 140.8, "PBEsol": 140.4, "LDA": 142.7}], "agreement": {"margin": 0.3, "all methods": {"on_each_member's_sign": {"agree": 3, "disagree": 0}, "on_each_pair's_order": {"agree": 3, "disagree": 0}}, "r²SCAN against r²SCAN+rVV10": {"on_each_member's_sign": {"agree": 3, "disagree": 0}, "on_each_pair's_order": {"agree": 3, "disagree": 0}, "mean_difference": -0.367, "mean_absolute_difference_as_percent_of_the_mean_size": 0.3, "mean_absolute_difference_in_changes_between_members_as_percent_of_their_mean_size": 2.7}, "PBEsol against r²SCAN+rVV10": {"on_each_member's_sign": {"agree": 3, "disagree": 0}, "on_each_pair's_order": {"agree": 3, "disagree": 0}, "mean_difference": -0.933, "mean_absolute_difference_as_percent_of_the_mean_size": 0.7, "mean_absolute_difference_in_changes_between_members_as_percent_of_their_mean_size": 5.4}, "LDA against r²SCAN+rVV10": {"on_each_member's_sign": {"agree": 3, "disagree": 0}, "on_each_pair's_order": {"agree": 3, "disagree": 0}, "mean_difference": 1.37, "mean_absolute_difference_as_percent_of_the_mean_size": 1.0, "mean_absolute_difference_in_changes_between_members_as_percent_of_their_mean_size": 5.4}}}]}